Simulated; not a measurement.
{"formula": "Zr4InSnN2", "space_group": "P-6m2", "property": "Mössbauer parameters", "of": {"nucleus": "119Sn"}, "method": {"name": "r²SCAN", "program": "dft", "known_error": "In our tests its isomer shifts missed 27 measured ones by 0.12 mm/s on average, and its splittings were typically a quarter off, and too large for tin(II)."}, "notes": ["The parameters are for atoms at rest. Velocities are for the γ ray of 23.87 keV. The splitting has the sign of eQVzz, for the excited level's tabulated quadrupole moment Q of −132 mb (Stone, IAEA, INDC(NDS)-0833, 2021).", "The isomer shift is against CaSnO₃ or SnO₂, from the density at the nucleus by a straight line that is fitted to the measured shifts of 27 sites. How well it ranks similar crystals hasn't been tested.", "Spin–orbit coupling is left out, which can move the gradients at and beside In and Sn. In our tests it moved some heavy elements' by next to nothing, and Bi's in Bi₂Se₃ by over half."], "structure": {"cell": {"a": 3.297, "c": 14.766}, "sites": [["Zr", "2g", 0, 0, 0.3379], ["Zr", "2h", "1/3", "2/3", 0.1679], ["In", "1a", 0, 0, 0], ["Sn", "1d", "1/3", "2/3", 0.5], ["N", "2i", "2/3", "1/3", 0.2508]], "relaxed_in": "r²SCAN", "starting_structure": "a calculated one from the Open Quantum Materials Database"}, "values": {"sites": {"Sn": {"isomer_shift_mm_per_s": 2.01, "quadrupole_splitting_mm_per_s": 2.31, "Vzz_1e21_V_per_m2": -27.8, "asymmetry": 0, "Vzz_axis": "along c"}}}, "ground_state": {"method": "r²SCAN", "program": "dft", "energy_above_hull_meV_per_atom": 43, "magnetic_order": "none"}, "notes_on_the_results": {"notes": ["By Löwdin's projections, Sn's valence shell holds 1.40 s and 2.86 p electrons, of which the p orbital along the axis of Vzz holds 1.19 electrons, and the two across it 0.84 each on average. These counts move charge from anions to cations, so they compare only between sites with like neighbours, and to about 0.03 electron. In our tests such counts followed large changes of a gradient, but not always those of about 10%. In a few test crystals an s electron was worth about +3.6 mm/s of shift, and a p electron −0.4."]}, "run_times": {"this_property": ["r²SCAN single point with electric field gradients (8 atoms, 3,750 k-points): 12 s on 16 vCPUs (AMD EPYC).", "r²SCAN single point with electric field gradients (8 atoms, 1,805 k-points): 28 s on 4 vCPUs (AMD EPYC).", "r²SCAN single point (8 atoms, 900 k-points): 24 s on 4 vCPUs (AMD EPYC).", "Together these used 6.7 vCPU-minutes."]}}